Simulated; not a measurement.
{"series": "dissociative adsorption, as the reaction changes (crystal: Si; face: (001)-2×1; cover of the other sites: none; at the two atoms of one dimer (bare Si and bare Sn))", "what_changes": "the reaction", "about": "These values are gathered from the members' own records, and the series may have further members that aren't given here. A pair of members is compared in the methods that have both. The methods disagree on it if two put it in opposite orders, each by more than any stated margin, and it's otherwise too close to tell if one is within that margin. Signs are counted likewise. A percentage is null where the mean size is within the margin. Agreement between methods doesn't show that they're right.", "quantities": [{"quantity": "the barrier from the lowest earlier minimum on the surface to the saddle, in eV", "methods_and_checks": ["Plane-wave PAW DFT on slabs in the DFT code, with no zero-point terms. A learned potential proposed the structures, r²SCAN+rVV10 converged them, and any other method is a single point on those. This sort of step missed our check against measurements. Against 3 measured activation energies of hydrides' and HCl's sticking on Si(001) and Ge(001), with zero-point terms added and the lowest of our mechanisms for each, r²SCAN+rVV10 was off by 0.33 eV on average (98% of their mean size), and too low in each. On the same structures the error was 0.26 eV (77%) in HSE06-D3(BJ), 0.21 eV (62%) in rev-vdW-DF2, 0.19 eV (57%) in RPBE. An apparent activation energy of sticking is only a rough measure of the saddle's energy from the gas. RPBE has no dispersion term, so can put a state that dispersion binds, as it does a large adsorbed molecule, far too high. The methods' agreement is therefore also counted without it."], "members": [{"member": "AsH₃(g) → AsH₂* + H*", "note": "Its own record lists a doubt. Its reaction energy is for the product in which AsH₂ goes to the Sn atom and H to the Si atom, and its other values are for a path on which AsH₂ goes to the Si atom and H to the Sn atom.", "r²SCAN+rVV10": 0.92, "HSE06-D3(BJ)": 1.07, "rev-vdW-DF2": 0.92, "RPBE": 0.89}, {"member": "BH₃(g) → BH₂* + H*", "r²SCAN+rVV10": 0.23, "HSE06-D3(BJ)": 0.25, "rev-vdW-DF2": 0.26, "RPBE": 0.27}, {"member": "GeH₄(g) → GeH₃* + H*", "note": "Its own record says why its value may be off, so it's left out here."}, {"member": "PH₃(g) → PH₂* + H*", "note": "Its own record lists a doubt. Its reaction energy is for the product in which PH₂ goes to the Sn atom and H to the Si atom, and its other values are for a path on which PH₂ goes to the Si atom and H to the Sn atom.", "r²SCAN+rVV10": 1.12, "HSE06-D3(BJ)": 1.27, "rev-vdW-DF2": 1.12, "RPBE": 1.11}, {"member": "SiH₂Cl₂(g) → SiHCl₂* + H*", "note": "Only a part of the step has a saddle."}, {"member": "SiH₃CH₃(g) → SiH₂CH₃* + H*", "note": "Only a part of the step has a saddle."}, {"member": "SiH₄(g) → SiH₃* + H*", "note": "No path was found."}, {"member": "Si₂H₆(g) → Si₂H₅* + H*", "note": "Its own record says why its value may be off, so it's left out here."}], "agreement": {"margin": 0.03, "all methods but RPBE": {"on_each_member's_sign": {"agree": 3, "disagree": 0}, "on_each_pair's_order": {"agree": 3, "disagree": 0}}, "all methods": {"on_each_member's_sign": {"agree": 3, "disagree": 0}, "on_each_pair's_order": {"agree": 3, "disagree": 0}}, "HSE06-D3(BJ) against r²SCAN+rVV10": {"on_each_member's_sign": {"agree": 3, "disagree": 0}, "on_each_pair's_order": {"agree": 3, "disagree": 0}, "mean_difference": 0.107, "mean_absolute_difference_as_percent_of_the_mean_size": 14.1, "mean_absolute_difference_in_changes_between_members_as_percent_of_their_mean_size": 14.6}, "rev-vdW-DF2 against r²SCAN+rVV10": {"on_each_member's_sign": {"agree": 3, "disagree": 0}, "on_each_pair's_order": {"agree": 3, "disagree": 0}, "mean_difference": 0.01, "mean_absolute_difference_as_percent_of_the_mean_size": 1.3, "mean_absolute_difference_in_changes_between_members_as_percent_of_their_mean_size": 3.4}, "RPBE against r²SCAN+rVV10": {"on_each_member's_sign": {"agree": 3, "disagree": 0}, "on_each_pair's_order": {"agree": 3, "disagree": 0}, "mean_difference": 0.0, "mean_absolute_difference_as_percent_of_the_mean_size": 3.5, "mean_absolute_difference_in_changes_between_members_as_percent_of_their_mean_size": 7.9}}}, {"quantity": "the largest rise on the whole way from the reactants to the products, any desorption included, in eV", "methods_and_checks": ["Plane-wave PAW DFT on slabs in the DFT code, with no zero-point terms. A learned potential proposed the structures, r²SCAN+rVV10 converged them, and any other method is a single point on those. This sort of step missed our check against measurements. Against 3 measured activation energies of hydrides' and HCl's sticking on Si(001) and Ge(001), with zero-point terms added and the lowest of our mechanisms for each, r²SCAN+rVV10 was off by 0.33 eV on average (98% of their mean size), and too low in each. On the same structures the error was 0.26 eV (77%) in HSE06-D3(BJ), 0.21 eV (62%) in rev-vdW-DF2, 0.19 eV (57%) in RPBE. An apparent activation energy of sticking is only a rough measure of the saddle's energy from the gas. RPBE has no dispersion term, so can put a state that dispersion binds, as it does a large adsorbed molecule, far too high. The methods' agreement is therefore also counted without it."], "members": [{"member": "AsH₃(g) → AsH₂* + H*", "note": "Its own record lists a doubt. Its reaction energy is for the product in which AsH₂ goes to the Sn atom and H to the Si atom, and its other values are for a path on which AsH₂ goes to the Si atom and H to the Sn atom.", "r²SCAN+rVV10": 0.92, "HSE06-D3(BJ)": 1.07, "rev-vdW-DF2": 0.92, "RPBE": 0.89}, {"member": "BH₃(g) → BH₂* + H*", "r²SCAN+rVV10": 0.23, "HSE06-D3(BJ)": 0.25, "rev-vdW-DF2": 0.26, "RPBE": 0.27}, {"member": "GeH₄(g) → GeH₃* + H*", "note": "Its own record says why its value may be off, so it's left out here."}, {"member": "PH₃(g) → PH₂* + H*", "note": "Its own record lists a doubt. Its reaction energy is for the product in which PH₂ goes to the Sn atom and H to the Si atom, and its other values are for a path on which PH₂ goes to the Si atom and H to the Sn atom.", "r²SCAN+rVV10": 1.12, "HSE06-D3(BJ)": 1.27, "rev-vdW-DF2": 1.12, "RPBE": 1.11}, {"member": "SiH₂Cl₂(g) → SiHCl₂* + H*", "note": "Only a part of the step has a saddle."}, {"member": "SiH₃CH₃(g) → SiH₂CH₃* + H*", "note": "Only a part of the step has a saddle."}, {"member": "SiH₄(g) → SiH₃* + H*", "note": "No path was found."}, {"member": "Si₂H₆(g) → Si₂H₅* + H*", "note": "Its own record says why its value may be off, so it's left out here."}], "agreement": {"margin": 0.03, "all methods but RPBE": {"on_each_member's_sign": {"agree": 3, "disagree": 0}, "on_each_pair's_order": {"agree": 3, "disagree": 0}}, "all methods": {"on_each_member's_sign": {"agree": 3, "disagree": 0}, "on_each_pair's_order": {"agree": 3, "disagree": 0}}, "HSE06-D3(BJ) against r²SCAN+rVV10": {"on_each_member's_sign": {"agree": 3, "disagree": 0}, "on_each_pair's_order": {"agree": 3, "disagree": 0}, "mean_difference": 0.107, "mean_absolute_difference_as_percent_of_the_mean_size": 14.1, "mean_absolute_difference_in_changes_between_members_as_percent_of_their_mean_size": 14.6}, "rev-vdW-DF2 against r²SCAN+rVV10": {"on_each_member's_sign": {"agree": 3, "disagree": 0}, "on_each_pair's_order": {"agree": 3, "disagree": 0}, "mean_difference": 0.01, "mean_absolute_difference_as_percent_of_the_mean_size": 1.3, "mean_absolute_difference_in_changes_between_members_as_percent_of_their_mean_size": 3.4}, "RPBE against r²SCAN+rVV10": {"on_each_member's_sign": {"agree": 3, "disagree": 0}, "on_each_pair's_order": {"agree": 3, "disagree": 0}, "mean_difference": 0.0, "mean_absolute_difference_as_percent_of_the_mean_size": 3.5, "mean_absolute_difference_in_changes_between_members_as_percent_of_their_mean_size": 7.9}}}, {"quantity": "the saddle's energy from the gas, in eV", "methods_and_checks": ["Plane-wave PAW DFT on slabs in the DFT code, with no zero-point terms. A learned potential proposed the structures, r²SCAN+rVV10 converged them, and any other method is a single point on those. This sort of step missed our check against measurements. Against 3 measured activation energies of hydrides' and HCl's sticking on Si(001) and Ge(001), with zero-point terms added and the lowest of our mechanisms for each, r²SCAN+rVV10 was off by 0.33 eV on average (98% of their mean size), and too low in each. On the same structures the error was 0.26 eV (77%) in HSE06-D3(BJ), 0.21 eV (62%) in rev-vdW-DF2, 0.19 eV (57%) in RPBE. An apparent activation energy of sticking is only a rough measure of the saddle's energy from the gas. RPBE has no dispersion term, so can put a state that dispersion binds, as it does a large adsorbed molecule, far too high. The methods' agreement is therefore also counted without it."], "members": [{"member": "AsH₃(g) → AsH₂* + H*", "note": "Its own record lists a doubt. Its reaction energy is for the product in which AsH₂ goes to the Sn atom and H to the Si atom, and its other values are for a path on which AsH₂ goes to the Si atom and H to the Sn atom.", "r²SCAN+rVV10": -0.23, "HSE06-D3(BJ)": -0.25, "rev-vdW-DF2": -0.05, "RPBE": 0.38}, {"member": "BH₃(g) → BH₂* + H*", "r²SCAN+rVV10": -1.42, "HSE06-D3(BJ)": -1.33, "rev-vdW-DF2": -1.21, "RPBE": -0.89}, {"member": "GeH₄(g) → GeH₃* + H*", "note": "Its own record says why its value may be off, so it's left out here."}, {"member": "PH₃(g) → PH₂* + H*", "note": "Its own record lists a doubt. Its reaction energy is for the product in which PH₂ goes to the Sn atom and H to the Si atom, and its other values are for a path on which PH₂ goes to the Si atom and H to the Sn atom.", "r²SCAN+rVV10": -0.31, "HSE06-D3(BJ)": -0.27, "rev-vdW-DF2": -0.12, "RPBE": 0.31}, {"member": "SiH₂Cl₂(g) → SiHCl₂* + H*", "note": "Only a part of the step has a saddle."}, {"member": "SiH₃CH₃(g) → SiH₂CH₃* + H*", "note": "Only a part of the step has a saddle."}, {"member": "SiH₄(g) → SiH₃* + H*", "note": "No path was found."}, {"member": "Si₂H₆(g) → Si₂H₅* + H*", "note": "Its own record says why its value may be off, so it's left out here."}], "agreement": {"margin": 0.03, "all methods but RPBE": {"on_each_member's_sign": {"agree": 3, "disagree": 0}, "on_each_pair's_order": {"agree": 2, "disagree": 0, "too_close_to_tell": 1}}, "all methods": {"on_each_member's_sign": {"agree": 1, "disagree": 2}, "on_each_pair's_order": {"agree": 2, "disagree": 0, "too_close_to_tell": 1}}, "HSE06-D3(BJ) against r²SCAN+rVV10": {"on_each_member's_sign": {"agree": 3, "disagree": 0}, "on_each_pair's_order": {"agree": 2, "disagree": 0, "too_close_to_tell": 1}, "mean_difference": 0.0367, "mean_absolute_difference_as_percent_of_the_mean_size": 7.7, "mean_absolute_difference_in_changes_between_members_as_percent_of_their_mean_size": 9.2}, "rev-vdW-DF2 against r²SCAN+rVV10": {"on_each_member's_sign": {"agree": 3, "disagree": 0}, "on_each_pair's_order": {"agree": 3, "disagree": 0}, "mean_difference": 0.193, "mean_absolute_difference_as_percent_of_the_mean_size": 29.6, "mean_absolute_difference_in_changes_between_members_as_percent_of_their_mean_size": 2.5}, "RPBE against r²SCAN+rVV10": {"on_each_member's_sign": {"agree": 1, "disagree": 2}, "on_each_pair's_order": {"agree": 3, "disagree": 0}, "mean_difference": 0.587, "mean_absolute_difference_as_percent_of_the_mean_size": 89.8, "mean_absolute_difference_in_changes_between_members_as_percent_of_their_mean_size": 7.6}}}, {"quantity": "the adsorption energy, in eV", "methods_and_checks": ["Plane-wave PAW DFT on slabs in the DFT code, with no zero-point terms. A learned potential proposed the structures, r²SCAN+rVV10 converged them, and any other method is a single point on those. This sort of step missed our check against measurements. Against 3 measured activation energies of hydrides' and HCl's sticking on Si(001) and Ge(001), with zero-point terms added and the lowest of our mechanisms for each, r²SCAN+rVV10 was off by 0.33 eV on average (98% of their mean size), and too low in each. On the same structures the error was 0.26 eV (77%) in HSE06-D3(BJ), 0.21 eV (62%) in rev-vdW-DF2, 0.19 eV (57%) in RPBE. An apparent activation energy of sticking is only a rough measure of the saddle's energy from the gas. RPBE has no dispersion term, so can put a state that dispersion binds, as it does a large adsorbed molecule, far too high. The methods' agreement is therefore also counted without it."], "members": [{"member": "AsH₃(g) → AsH₂* + H*", "note": "Its own record lists a doubt. Its reaction energy is for the product in which AsH₂ goes to the Sn atom and H to the Si atom, and its other values are for a path on which AsH₂ goes to the Si atom and H to the Sn atom.", "r²SCAN+rVV10": -1.15, "HSE06-D3(BJ)": -1.32, "rev-vdW-DF2": -0.97, "RPBE": -0.51}, {"member": "BH₃(g) → BH₂* + H*", "r²SCAN+rVV10": -1.64, "HSE06-D3(BJ)": -1.59, "rev-vdW-DF2": -1.47, "RPBE": -1.16}, {"member": "GeH₄(g) → GeH₃* + H*", "note": "Its own record lists a doubt. Its reaction energy is for the product in which GeH₃ goes to the Sn atom and H to the Si atom, and its other values are for a path on which GeH₃ goes to the Si atom and H to the Sn atom.", "r²SCAN+rVV10": -0.56, "HSE06-D3(BJ)": -0.69, "rev-vdW-DF2": -0.47, "RPBE": 0.11}, {"member": "PH₃(g) → PH₂* + H*", "note": "Its own record lists a doubt. Its reaction energy is for the product in which PH₂ goes to the Sn atom and H to the Si atom, and its other values are for a path on which PH₂ goes to the Si atom and H to the Sn atom.", "r²SCAN+rVV10": -1.43, "HSE06-D3(BJ)": -1.54, "rev-vdW-DF2": -1.24, "RPBE": -0.8}, {"member": "SiH₂Cl₂(g) → SiHCl₂* + H*", "note": "Its own record lists a doubt.", "r²SCAN+rVV10": -0.54, "HSE06-D3(BJ)": -0.69, "rev-vdW-DF2": -0.51, "RPBE": 0.16}, {"member": "SiH₃CH₃(g) → SiH₂CH₃* + H*", "note": "Its own record lists a doubt.", "r²SCAN+rVV10": -0.64, "HSE06-D3(BJ)": -0.73, "rev-vdW-DF2": -0.56, "RPBE": -0.08}, {"member": "SiH₄(g) → SiH₃* + H*", "note": "Its own record lists a doubt.", "r²SCAN+rVV10": -0.47, "HSE06-D3(BJ)": -0.53, "rev-vdW-DF2": -0.4, "RPBE": -0.02}, {"member": "Si₂H₆(g) → Si₂H₅* + H*", "note": "Its own record lists a doubt. Its reaction energy is for the product in which Si₂H₅ goes to the Sn atom and H to the Si atom, and its other values are for a path on which Si₂H₅ goes to the Si atom and H to the Sn atom.", "r²SCAN+rVV10": -0.68, "HSE06-D3(BJ)": -0.88, "rev-vdW-DF2": -0.64, "RPBE": 0.2}], "agreement": {"margin": 0.03, "all methods but RPBE": {"on_each_member's_sign": {"agree": 8, "disagree": 0}, "on_each_pair's_order": {"agree": 27, "disagree": 0, "too_close_to_tell": 1}}, "all methods": {"on_each_member's_sign": {"agree": 4, "disagree": 3, "too_close_to_tell": 1}, "on_each_pair's_order": {"agree": 21, "disagree": 7}}, "HSE06-D3(BJ) against r²SCAN+rVV10": {"on_each_member's_sign": {"agree": 8, "disagree": 0}, "on_each_pair's_order": {"agree": 27, "disagree": 0, "too_close_to_tell": 1}, "mean_difference": -0.108, "mean_absolute_difference_as_percent_of_the_mean_size": 13.5, "mean_absolute_difference_in_changes_between_members_as_percent_of_their_mean_size": 17.3}, "rev-vdW-DF2 against r²SCAN+rVV10": {"on_each_member's_sign": {"agree": 8, "disagree": 0}, "on_each_pair's_order": {"agree": 27, "disagree": 0, "too_close_to_tell": 1}, "mean_difference": 0.106, "mean_absolute_difference_as_percent_of_the_mean_size": 12.0, "mean_absolute_difference_in_changes_between_members_as_percent_of_their_mean_size": 14.7}, "RPBE against r²SCAN+rVV10": {"on_each_member's_sign": {"agree": 4, "disagree": 3, "too_close_to_tell": 1}, "on_each_pair's_order": {"agree": 21, "disagree": 6, "too_close_to_tell": 1}, "mean_difference": 0.626, "mean_absolute_difference_as_percent_of_the_mean_size": 70.5, "mean_absolute_difference_in_changes_between_members_as_percent_of_their_mean_size": 30.8}}}, {"quantity": "the reaction energy, in eV", "methods_and_checks": ["Plane-wave PAW DFT on slabs in the DFT code, with no zero-point terms. A learned potential proposed the structures, r²SCAN+rVV10 converged them, and any other method is a single point on those. This sort of step missed our check against measurements. Against 3 measured activation energies of hydrides' and HCl's sticking on Si(001) and Ge(001), with zero-point terms added and the lowest of our mechanisms for each, r²SCAN+rVV10 was off by 0.33 eV on average (98% of their mean size), and too low in each. On the same structures the error was 0.26 eV (77%) in HSE06-D3(BJ), 0.21 eV (62%) in rev-vdW-DF2, 0.19 eV (57%) in RPBE. An apparent activation energy of sticking is only a rough measure of the saddle's energy from the gas. RPBE has no dispersion term, so can put a state that dispersion binds, as it does a large adsorbed molecule, far too high. The methods' agreement is therefore also counted without it."], "members": [{"member": "AsH₃(g) → AsH₂* + H*", "note": "Its own record lists a doubt. Its reaction energy is for the product in which AsH₂ goes to the Sn atom and H to the Si atom, and its other values are for a path on which AsH₂ goes to the Si atom and H to the Sn atom.", "r²SCAN+rVV10": -1.94, "HSE06-D3(BJ)": -1.98, "rev-vdW-DF2": -1.65, "RPBE": -1.31}, {"member": "BH₃(g) → BH₂* + H*", "r²SCAN+rVV10": -1.66, "HSE06-D3(BJ)": -1.6, "rev-vdW-DF2": -1.45, "RPBE": -1.08}, {"member": "GeH₄(g) → GeH₃* + H*", "note": "Its own record lists a doubt. Its reaction energy is for the product in which GeH₃ goes to the Sn atom and H to the Si atom, and its other values are for a path on which GeH₃ goes to the Si atom and H to the Sn atom.", "r²SCAN+rVV10": -1.83, "HSE06-D3(BJ)": -1.88, "rev-vdW-DF2": -1.55, "RPBE": -1.2}, {"member": "PH₃(g) → PH₂* + H*", "note": "Its own record lists a doubt. Its reaction energy is for the product in which PH₂ goes to the Sn atom and H to the Si atom, and its other values are for a path on which PH₂ goes to the Si atom and H to the Sn atom.", "r²SCAN+rVV10": -1.7, "HSE06-D3(BJ)": -1.71, "rev-vdW-DF2": -1.41, "RPBE": -1.09}, {"member": "SiH₂Cl₂(g) → SiHCl₂* + H*", "note": "Its own record lists a doubt.", "r²SCAN+rVV10": -1.79, "HSE06-D3(BJ)": -1.92, "rev-vdW-DF2": -1.53, "RPBE": -0.87}, {"member": "SiH₃CH₃(g) → SiH₂CH₃* + H*", "note": "Its own record lists a doubt.", "r²SCAN+rVV10": -1.76, "HSE06-D3(BJ)": -1.84, "rev-vdW-DF2": -1.47, "RPBE": -0.99}, {"member": "SiH₄(g) → SiH₃* + H*", "note": "Its own record lists a doubt.", "r²SCAN+rVV10": -1.64, "HSE06-D3(BJ)": -1.69, "rev-vdW-DF2": -1.35, "RPBE": -1.04}, {"member": "Si₂H₆(g) → Si₂H₅* + H*", "note": "Its own record lists a doubt. Its reaction energy is for the product in which Si₂H₅ goes to the Sn atom and H to the Si atom, and its other values are for a path on which Si₂H₅ goes to the Si atom and H to the Sn atom.", "r²SCAN+rVV10": -1.96, "HSE06-D3(BJ)": -2.09, "rev-vdW-DF2": -1.66, "RPBE": -1.01}], "agreement": {"margin": 0.03, "all methods but RPBE": {"on_each_member's_sign": {"agree": 8, "disagree": 0}, "on_each_pair's_order": {"agree": 21, "disagree": 3, "too_close_to_tell": 4}}, "all methods": {"on_each_member's_sign": {"agree": 8, "disagree": 0}, "on_each_pair's_order": {"agree": 11, "disagree": 14, "too_close_to_tell": 3}}, "HSE06-D3(BJ) against r²SCAN+rVV10": {"on_each_member's_sign": {"agree": 8, "disagree": 0}, "on_each_pair's_order": {"agree": 23, "disagree": 1, "too_close_to_tell": 4}, "mean_difference": -0.0537, "mean_absolute_difference_as_percent_of_the_mean_size": 3.9, "mean_absolute_difference_in_changes_between_members_as_percent_of_their_mean_size": 50.5}, "rev-vdW-DF2 against r²SCAN+rVV10": {"on_each_member's_sign": {"agree": 8, "disagree": 0}, "on_each_pair's_order": {"agree": 22, "disagree": 1, "too_close_to_tell": 5}, "mean_difference": 0.276, "mean_absolute_difference_as_percent_of_the_mean_size": 15.5, "mean_absolute_difference_in_changes_between_members_as_percent_of_their_mean_size": 20.0}, "RPBE against r²SCAN+rVV10": {"on_each_member's_sign": {"agree": 8, "disagree": 0}, "on_each_pair's_order": {"agree": 13, "disagree": 9, "too_close_to_tell": 6}, "mean_difference": 0.711, "mean_absolute_difference_as_percent_of_the_mean_size": 39.8, "mean_absolute_difference_in_changes_between_members_as_percent_of_their_mean_size": 115.0}}}]}